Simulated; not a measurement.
{"formula": "Sr2O(CN2)", "space_group": "R-3m", "property": "band gap", "method": {"name": "HSE06, without phonons or spin–orbit coupling, but for the values that name the coupling", "program": "dft"}, "notes": ["Coordinates of k are in the reciprocal axes of the conventional cell."], "structure": {"cell": {"a": 3.806, "c": 24.217}, "sites": [["Sr", "6c", 0, 0, 0.2268], ["C", "3a", 0, 0, 0], ["O", "3b", 0, 0, 0.5], ["N", "6c", 0, 0, 0.0507]], "relaxed_in": "r²SCAN", "starting_structure": "a calculated one, made by putting other elements into a structure from the Materials Project or the Crystallography Open Database and relaxing it with the learned potential PET-OMat"}, "values": {"band_gap_eV": 4.91, "gap_type": "indirect", "valence_top_at": "zone-boundary point k = (0, 0, 1.5)", "conduction_bottom_at": "zone-boundary point k = (0.5, 0, 0.5)", "least_direct_gap_eV": 5.07, "least_direct_gap_at": "zone-boundary point k = (0.5, 0, 0.5)", "band_gap_with_spin_orbit_eV": 4.9}, "ground_state": {"method": "r²SCAN", "program": "dft", "energy_above_hull_meV_per_atom": 27, "band_gap_eV": 4.06, "magnetic_order": "none"}, "notes_on_the_results": {"notes": ["The gap with spin–orbit coupling is HSE06's, less the 0.01 eV that the coupling takes from the gap in r²SCAN on this structure."], "on_the_method": {"known_error": "In our tests on crystals other than halides to which it gave 4 to 6 eV, HSE06 missed 14 measured band gaps by 0.4 eV on average, nearly always too narrow, and 28 edges of absorption by as much, either way."}}, "run_times": {"this_property": ["HSE06 single point with band energies (6 atoms, 50 k-points, bands at 2 k-points): 7 s on 16 vCPUs (AMD EPYC).", "r²SCAN+SOC single point with band energies (6 atoms, 100 k-points, with a search for the band edges over many further k-points): 7 s on 16 vCPUs (AMD EPYC).", "Together these used 3.7 vCPU-minutes.", "Of these, the runs added for a study of the band edges with spin–orbit coupling (methods run: r²SCAN+SOC) used 1.9 vCPU-minutes.", "A calculation may also rest on runs that weren't added for it."]}}